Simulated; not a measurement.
{"formula": "SrLaVO4", "space_group": "Cc", "property": "band gap", "method": {"name": "HSE06, without phonons or spin–orbit coupling", "program": "dft", "known_error": "In our tests on seven magnetic oxides of Ti or V, HSE06's gap was 0.9 to 2.2 eV wider than the measured one."}, "notes": ["Whether the gap is direct is judged in the zone of the magnetic cell, which is twice as large as the crystal's primitive cell and folds its bands.", "Excitations within a partly filled d shell can absorb light far below this gap.", "The remaining notes are on the crystal's structure and ground state.", "r²SCAN+U can choose the wrong magnetic order, or give one to a crystal that really has none.", "With a U, an order of the d orbitals can distort a crystal far more than it really does."], "caution": "The crystal's structure or ground state is in some doubt; see the notes after the results.", "values": {"band_gap_eV": 2.67, "gap_type": "indirect", "least_direct_gap_eV": 2.76, "sizes_of_the_largest_moments_within_atomic_spheres_μB": {"V": 1.44}}, "structure": {"cell": {"a": 5.475, "b": 12.601, "c": 5.513, "beta": 90.89}, "sites": [["Sr", "4a", 0, 0.1049, 0], ["La", "4a", 0.0151, 0.39, 0.0158], ["V", "4a", 0.0008, 0.2491, 0.5035], ["O", "4a", 0.0077, 0.4231, 0.4748], ["O", "4a", 0.2508, 0.2523, 0.7536], ["O", "4a", 0.2547, 0.2388, 0.2572], ["O", "4a", 0.4797, 0.4132, 0.0217]], "relaxed_in": "r²SCAN+U (U = 1 eV on V)", "starting_structure": "a calculated one from the Materials Project"}, "ground_state": {"method": "r²SCAN+U", "program": "dft", "energy_above_hull_meV_per_atom": 0, "band_gap_eV": 1.19, "magnetic_order": "antiferromagnetic"}, "notes_on_the_results": {"notes": ["The remaining notes are on the crystal's structure and ground state.", "The crystal's relaxation began in space group Cmcm with 14 atoms in the primitive cell, and didn't keep that symmetry.", "Against the structure on which the magnetic orders were first compared, the lowest one's relaxation strains the crystal by up to 1.3% and shifts atoms by up to 0.13 Å."]}, "run_times": {"this_property": ["HSE06 single point with band energies (28 atoms, 18 k-points, bands at 9 k-points, spin-polarised): 2.4 min on 16 vCPUs (AMD EPYC)."]}}